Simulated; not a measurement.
{"formula": "LiCe3S4", "space_group": "Pm-3m", "property": "electric field gradients and quadrupole couplings", "method": {"name": "r²SCAN", "program": "dft", "known_error": "In our tests on 74 crystals, none a known magnet or with a U, 83 quadrupole couplings lay typically 10% from the measured ones, but small ones can be far off, and in four salts with nearly degenerate d orbitals Fe's Mössbauer splittings were mostly 1.6 to 3 times too large."}, "notes": ["Spin–orbit coupling is left out, which can move the gradients at and beside Ce. In our tests it moved some heavy elements' by next to nothing, and Bi's in Bi₂Se₃ by over half.", "The gradients are those of the magnetic state, whose order, uneven filling of the orbitals or slight distortion can give a site a gradient or an asymmetry that the structure's symmetry forbids. An NQR line leaves out the hyperfine field of that order, which would split it.", "The remaining notes are on the crystal's structure and ground state.", "r²SCAN leaves the 4f electron of trivalent Ce at the Fermi level, which can make an insulator a metal. A partly filled 4f shell has several states in r²SCAN, and a calculation can end in one that is up to 0.1 eV per atom above the lowest.", "r²SCAN can give a metal moments that are too large, or that the real one lacks, and can choose the wrong order."], "caution": "Some of these results are doubtful; see the notes after them.", "values": {"sites": null}, "structure": {"cell": {"a": 5.749}, "sites": [["Li", "1a", 0, 0, 0], ["Ce", "3c", 0, 0.5, 0.5], ["S", "1b", 0.5, 0.5, 0.5], ["S", "3d", 0.5, 0, 0]], "relaxed_in": "r²SCAN", "starting_structure": "a calculated one from the Alexandria database"}, "ground_state": {"method": "r²SCAN", "program": "dft", "energy_above_hull_meV_per_atom": 17, "magnetic_order": "antiferromagnetic", "kind_of_order_is_decided_in_this_method": false}, "notes_on_the_results": {"notes": ["The gradients are for atoms at rest. Vzz is the tensor's principal value of largest size, in 10²¹ V/m², and η its asymmetry. C_Q is the size of eQVzz/h, for ³³S, which has spin 3/2 and Q = −69.4 mb (Stone, IAEA, INDC(NDS)-0833, 2021). A site's number counts its element's sites in the structure's order. None is given as a value, since a gradient at S didn't settle.", "The gradient at S1 didn't settle, since its Vzz of about −0.17 changes by 0.25 on a coarser mesh of k-points.", "At S2, Vzz = +1.62 to +1.70 along ⟨100⟩ (towards a neighbouring Li) and η = 0.00 to 0.12, so ³³S has C_Q = 2.72 to 2.85 MHz and its NQR line at 1.36 to 1.43 MHz.", "By Löwdin's projections, S2's p orbital along the axis of Vzz holds 1.67 electrons, and the two across it 1.57 each on average. These counts move charge from anions to cations, so they compare only between sites with like neighbours, and to about 0.03 electron. In our tests an imbalance of under 0.2 electron followed the gradient poorly.", "Vzz at other sites: Li 0 by symmetry, Ce −4.74 to +0.73. Vzz at Ce is unsure, since the f shell may be partly filled, and this calculation can't be relied on for which of its orbitals are filled.", "The structure's symmetry would allow no gradient at S1, but the magnetic order, or a distortion too slight to be shown, breaks that symmetry.", "At another element's site that isn't called unsure, a coarser mesh of k-points may change the gradient by up to a quarter, or by 0.04 × 10²¹ V/m² where it is small.", "The remaining notes are on the crystal's structure and ground state.", "The magnetic order is undecided, since the states that were compared may fill their orbitals differently.", "Relaxing the crystal in its magnetic order failed or led to another order, so its structure is not its own minimum.", "An earlier run with moments ended about 11 meV per atom below the ground state that is given, in a state of the electrons that the final runs didn't find again. So the crystal's energy is probably too high by about that, and the differences between its magnetic orders are in doubt."]}, "run_times": {"this_property": ["r²SCAN single point with electric field gradients, 2 runs (16 atoms, spin-polarised): 1.7 min (216 k-points) and 2.7 min (486 k-points) on 16 vCPUs (Intel Xeon).", "r²SCAN single point (16 atoms, 216 k-points, spin-polarised): 1.9 min on 16 vCPUs (Intel Xeon).", "Together these used 1.7 vCPU-hours."]}}